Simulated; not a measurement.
{"formula": "Na3Br2Cl", "space_group": "Immm", "property": "refractive index and optical absorption", "method": {"name": "r²SCAN+rVV10 by independent particles, moved to HSE06's gap, without excitons, local fields, phonons or spin–orbit coupling", "program": "dft", "known_error": "In our tests on 54 crystals with direct gaps over 1.2 eV, it missed the refractive index measured below the gap by 3% on average, while Abbe numbers were about a quarter too high, and absorption near the edge was often only half the measured."}, "notes": ["The onsets rest on HSE06's gap, which is too narrow in such halides, and leave out excitons, which lower a real edge and so take back part of that error. In our tests on five, that gap lay from 1.5 eV under the measured edge of absorption to 0.3 above it.", "The remaining notes are on the crystal's structure and ground state.", "The gap of a halide in r²SCAN+rVV10 is typically 25 to 35% too narrow, by our tests."], "caution": "Some of these results are doubtful; see the notes after them.", "structure": {"cell": {"a": 4.09, "b": 5.802, "c": 12.287}, "sites": [["Na", "2a", 0, 0, 0], ["Na", "4i", 0, 0, 0.3425], ["Br", "4j", 0.5, 0, 0.1678], ["Cl", "2d", 0.5, 0, 0.5]], "relaxed_in": "r²SCAN+rVV10", "starting_structure": "a calculated one from the Alexandria database"}, "values": {"refractive_index_at_long_wavelengths": 1.66, "electronic_permittivity": 2.76, "refractive_index_at_589_nm": 1.68, "birefringence_at_long_wavelengths": 0.001, "birefringence_at_589_nm": 0.001, "abbe_number": 40, "onset_of_direct_absorption_at_1_per_μm_eV": 5.74, "onset_above_band_gap_eV": 0.09, "onset_of_direct_absorption_at_10_per_μm_eV": 6.5, "direct_absorption_at_589_nm_per_μm": 0, "efficiency_of_an_ideal_solar_cell_0.5_μm_thick_by_direct_absorption_percent": 0.0}, "ground_state": {"method": "r²SCAN+rVV10", "program": "dft", "energy_above_hull_meV_per_atom": 6, "magnetic_order": "none"}, "notes_on_the_results": {"notes": ["Every transition is moved up by 0.53 eV, which makes the least direct gap 5.66 eV, as in HSE06. That is also its band gap.", "The transition across r²SCAN+rVV10's least direct gap, at Γ, is allowed: its Kane energy 2|p|²/m is 2.93 eV, as a mean over polarisations (8.8 along a, 0.00 along b and 0.00 along c). Another strong transition lies only 0.14 eV higher, and isn't counted.", "Some polarisation reaches 1 per μm at 5.67 eV, and at 5.81 eV all of them do, a spread of 0.14 eV. By axis, it is first reached at 5.67 eV along a, 5.79 eV along b and 5.81 eV along c.", "Up to 13 eV, the mean ε₂, smoothed by 0.1 eV, has peaks of 5.8 at 9.1 eV and 4.9 at 11.7 eV.", "Spin–orbit coupling, which is left out, narrows the least direct gap by 0.12 eV, and may move the onsets by as much."]}, "run_times": {"this_property": ["HSE06 single point with band energies (6 atoms, 48 k-points, bands at 2 k-points): 9 s on 16 vCPUs (Intel Xeon).", "r²SCAN+rVV10 single point with independent-particle optics (6 atoms, 135 k-points, 52 bands, k·p interpolation between the k-points): 2.3 min on 4 vCPUs (Intel Xeon).", "r²SCAN+rVV10 single point with independent-particle optics (6 atoms, 135 k-points, 1 k-point for the optics, 16 empty bands): 16 s on 4 vCPUs (Intel Xeon).", "Together these used 13 vCPU-minutes."]}}